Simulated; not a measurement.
{"formula": "EuOF", "space_group": "P4/nmm", "property": "effective masses", "method": {"name": "r²SCAN without spin–orbit coupling or phonons, as the bare bands' conductivity masses, averaged over each edge's carriers at 300 K", "program": "The DFT code and BoltzTraP2 26.3.1", "known_error": "Our tests don't cover masses that fail their checks, or that are from a gap under 0.1 eV."}, "notes": ["Carrier masses, by BoltzTraP2 on the DFT code's bands in r²SCAN without spin–orbit coupling, whose gap is 0.08 eV. They are averaged over the carriers in all of a band edge's valleys at 300 K, with one relaxation time. The figures in these notes are only a guide, and aren't given as values.", "Values are capped at 50 mₑ. A heavier mass is only rough, and the interpolation's noise can make it far too light.", "The remaining notes are on the crystal's structure and ground state.", "r²SCAN puts Eu's filled 4f levels too high, which narrows the gap of a compound of divalent Eu or closes it, and its volume can be 5% too small. It also binds trivalent Eu too weakly, by about 0.6 eV for each Eu atom beyond its usual error, in our test against measurement.", "Beside the open 4f shell of trivalent Ce, Eu or Yb, the gap in r²SCAN usually opens at the 4f levels, and was 4 to 8 times too narrow in our tests on five oxides.", "r²SCAN can choose the wrong magnetic order, or give one to a crystal that really has none."], "caution": "Some of these results are doubtful; see the notes after them.", "structure": {"origin_choice": 2, "cell": {"a": 3.903, "c": 5.598}, "sites": [["Eu", "2c", 0.25, 0.25, 0.2171], ["O", "2a", 0.75, 0.25, 0], ["F", "2b", 0.75, 0.25, 0.5]], "relaxed_in": "r²SCAN", "starting_structure": "a calculated one from the Alexandria database"}, "values": {"electron_mass_mₑ": null, "hole_mass_mₑ": null}, "ground_state": {"method": "r²SCAN", "program": "dft", "energy_above_hull_meV_per_atom": 0, "magnetic_order": "ferromagnetic", "kind_of_order_is_decided_in_this_method": false}, "notes_on_the_results": {"notes": ["Electrons, whose edge lies at Γ: 8.35 mₑ in the ab plane and 15.6 along c, with a harmonic mean of 9.89. Their density-of-states mass, that of one band with both spins which would hold as many carriers as all their valleys do, is 7.15 mₑ. At the edge's own wavevector, the next band of its spin lies 0.30 eV higher. Among the states within 0.1 eV of the edge, that vertical distance falls to about 0.04 eV. The other spin's edge lies about 4.04 eV higher.", "Holes, whose edge lies at Z: 1.62 mₑ in the ab plane and 64 along c, with a harmonic mean of 2.40. Their density-of-states mass, that of one band with both spins which would hold as many carriers as all their valleys do, is 3.86 mₑ. Two bands of one spin meet at the edge, to within 5 meV. The other spin's edge lies about 1.01 eV lower.", "With a gap under 0.1 eV the masses are unsure, since a slight error in the levels could close it, or change a light mass greatly.", "The remaining notes are on the crystal's structure and ground state.", "Its Eu has a moment of about 6 μB, which marks it as trivalent, or nearly so. The real trivalent ion has no moment in its ground state, since its orbital moment, which is left out here, cancels its spin. r²SCAN also puts its one empty majority-spin 4f level at or just above the Fermi level, which closes any real gap or makes it far too narrow.", "The magnetic order is undecided, since the lowest states are too close to rank with confidence."]}, "run_times": {"this_property": ["r²SCAN single point with band energies, 2 runs (6 atoms, 972 k-points, spin-polarised): 31 s (bands at 1 k-point) and 36 s (bands at 75 k-points) on 4 vCPUs (Intel Xeon).", "r²SCAN single point with band energies, 4 runs (6 atoms, 972 k-points, spin-polarised): from 5 s (bands at 206 k-points) to 14 s (bands at 320 k-points) on 16 vCPUs, summing to 39 s.", "BoltzTraP2, band interpolation and Boltzmann transport (6 atoms, 4 bands, 440 irreducible k-points): 11 s on 4 vCPUs (AMD EPYC).", "Together these used 16 vCPU-minutes."]}}